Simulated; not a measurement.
{"formula": "CdTe", "space_group": "F-43m", "property": "a dopant's or impurity's charge states, levels and formation energy", "of": {"defect": "interstitial Al"}, "series": ["Guests between the atoms in CdTe (F-43m)", "Al between the atoms in different crystals"], "results": {"r²SCAN+rVV10": {"method": {"name": "r²SCAN+rVV10 supercell at one k-point, searched from several starting structures in PBEsol, corrected for its size, and set against HSE06's band edges, with the energies of the states that are stable or nearly so from a larger supercell of 128 atoms at four k-points", "program": "VASP 6.6.1 for the supercells and the alignment of the band edges, and our DFT code for the host's permittivities, gap in HSE06 and competing phases, with our own scripts for the search, the relaxations and the size correction", "known_error": "As it's run here, against 10 measured levels of interstitials (all in Si or Ge), this method was 0.08 eV off on average, or 7% of the gap (18% at worst), where guessing mid-gap is 27% off. Any that it didn't find in the gap (2) count as at its edge. That passed our mark. The tests of the method as it's run here weren't blind: the calculation, and our rules for which values count, were refined after results on those cases had been seen, though nothing was fitted to them. Formation energies were checked only for 8 interstitial 3d metals in Si, and were 0.43 eV (16%) from measured ones on average, and mostly too low.", "formation_energies": "They are VASP's, all lowered by 0.06 eV, which is our DFT code's difference from it on single points at a charge of +2, each with its own elements. That is because VASP's PAW files here are lighter."}, "values": {"host_band_gap_in_HSE06_eV": 1.57, "stable_charges": [3, 2, 1, 0], "transition_levels": [{"charges": "+3/+2", "above_valence_band_eV": 0.69, "below_conduction_band_eV": 0.88}, {"charges": "+2/+1", "above_valence_band_eV": 0.8, "below_conduction_band_eV": 0.78}, {"charges": "+1/0", "rests_on": "a hydrogen-like model with r²SCAN's band mass", "above_valence_band_eV": 1.56, "below_conduction_band_eV": 0.01, "kind": "shallow donor"}], "formation_energy_with_fermi_level_at_valence_band_top_eV": {"+3": -0.56, "+2": 0.13, "+1": 0.93, "0": 2.49}, "formation_energy_with_fermi_level_in_mid_gap_eV": 1.71, "growth_for_these_energies": {"favours_the_defect": "most", "chemical_potentials_from_elements_at_0_K_eV": {"Al": 0.0}, "in_equilibrium_with": ["elemental Al"]}, "unpaired_electrons": {"+3": 0, "+2": 1, "+1": 0}, "capture_of_a_carrier": {"check_of_the_relaxation_energy": {"method": "r²SCAN+rVV10 in VASP, on its own structures, corrected for each cell's size", "in_the_first_supercell_at_one_k_point_eV": 0.3, "in_128_atoms_with_four_k_points_eV": 0.32}, "charge_before": 1, "captures": "hole", "zero_phonon_line_eV": 0.8, "relaxation_energy_eV": 0.3, "mean_phonon_energy_meV": 25, "huang_rhys_factor": null, "classical_barrier_to_nonradiative_capture_eV": 0.2, "emission_peak_if_radiative_eV": 0.5, "emission_width_at_300_K_eV": 0.31}}, "bader_charges": {"method": "Bader's partition of r²SCAN+rVV10's density in our DFT code, on VASP's structures and spins, in units of e. They are usually much smaller than formal charges.", "by_the_cell's_charge": {"+3": {"guest": 1.99, "nearest_neighbours": [{"element": "Te", "count": 4, "mean_charge": -0.9, "in_the_perfect_crystal": -0.61}]}, "+2": {"guest": 1.96, "nearest_neighbours": [{"element": "Cd", "count": 1, "mean_charge": 0.35, "in_the_perfect_crystal": 0.61}, {"element": "Te", "count": 4, "mean_charge": -0.86, "in_the_perfect_crystal": -0.61}]}, "+1": {"guest": 1.88, "nearest_neighbours": [{"element": "Cd", "count": 1, "mean_charge": -0.1, "in_the_perfect_crystal": 0.61}, {"element": "Te", "count": 4, "mean_charge": -0.8, "in_the_perfect_crystal": -0.61}]}}}, "second_code": {"method": "Our DFT code repeated the stable states in r²SCAN+rVV10 as single points on VASP's structures and spins, with its own PAW files and its own energies of the elements. It then searched each for a lower electronic state, with the spin free and the atoms held. The structures, the band edges, any change in a larger supercell and any hydrogen-like estimate are taken from the first calculation, so those aren't checked.", "levels_above_valence_band": {"(+3/+2)": {"VASP_eV": 0.69, "dft_eV": 0.75, "difference_as_percent_of_the_gap": 3.5}, "(+2/+1)": {"VASP_eV": 0.8, "dft_eV": 0.82, "difference_as_percent_of_the_gap": 1.1}}, "formation_energy_from_the_elements_in_mid_gap": {"VASP_eV": 1.76, "dft_eV": 1.71, "difference_as_percent": -3.3}, "search_by_charge": {"+3": "It found no state more than 0.05 eV lower.", "+2": "It found no state more than 0.05 eV lower.", "+1": "It found no state more than 0.05 eV lower."}}, "g0w0": {"method": "Our DFT code ran G₀W₀ from r²SCAN, without spin–orbit coupling, on the host's own cell, with a k-mesh of 4×4×4, and on the defect's closed shells, with the supercell's 54 sites and one k-point. A closed shell's quasiparticle gives the level with the atoms held, and our own code corrects that for the cell's size, taking its charge as a point. VASP's energy of the relaxation that follows is added where an electron leaves, and subtracted where one arrives. A level that takes several electrons at once is the mean of its steps. These levels weren't converged in the cell's size or checked against measurements, and a d or f level can depend strongly on the functional from which G₀W₀ starts.", "host's_gap_eV": 1.75, "levels": {"(+3/+2)": {"r²SCAN+rVV10's_level_as_percent_of_HSE06's_gap": 44, "G₀W₀'s_level_above_its_valence_band_eV": 0.9, "as_percent_of_its_gap": 51, "steps": [{"from_charge": 3, "to_charge": 2, "G₀W₀'s_level_with_the_atoms_held_eV": 1.17, "r²SCAN+rVV10's_relaxation_energy_eV": 0.38, "change_in_a_larger_supercell_eV": 0.1, "doubt": "The guest has a host atom's site at a charge of +2 but not at +3, so this relaxation energy includes that rearrangement."}]}, "(+2/+1)": {"r²SCAN+rVV10's_level_as_percent_of_HSE06's_gap": 51, "G₀W₀'s_level_above_its_valence_band_eV": 0.91, "as_percent_of_its_gap": 52, "steps": [{"from_charge": 1, "to_charge": 2, "G₀W₀'s_level_with_the_atoms_held_eV": 0.62, "r²SCAN+rVV10's_relaxation_energy_eV": 0.3, "change_in_a_larger_supercell_eV": -0.02}]}}}}, "HSE06": {"method": {"name": "HSE06 supercell at one k-point, with the atoms relaxed from where r²SCAN+rVV10 left them after a search in PBEsol, and corrected for its size, with r²SCAN+rVV10's changes of energy in a larger supercell of 128 atoms at four k-points", "program": "Our DFT code, after the semilocal runs in VASP 6.6.1, with our own scripts for the search, the relaxations and the size correction", "known_error": "As it's run here, against 9 measured levels of interstitials (all in Si or Ge), this method was 0.13 eV off on average, or 12% of the gap (28% at worst), where guessing mid-gap is 26% off. Any that it didn't find in the gap (2) count as at its edge. That missed our pass mark, since it lacked over a fifth of the levels. It gave no value for 1 more. The tests of the method as it's run here weren't blind: the calculation, and our rules for which values count, were refined after results on those cases had been seen, though nothing was fitted to them."}, "values": {"host_band_gap_eV": 1.57, "stable_charges": [3, 1, 0], "further_charges_may_be_stable": true, "transition_levels": [{"charges": "+3/+1", "above_valence_band_eV": 0.89, "below_conduction_band_eV": 0.68}, {"charges": "+1/0", "rests_on": "a hydrogen-like model with r²SCAN's band mass", "above_valence_band_eV": 1.56, "below_conduction_band_eV": 0.01, "kind": "shallow donor"}]}}, "DD-RSH-CAM": {"method": {"name": "DD-RSH-CAM supercell at one k-point, with the atoms relaxed from where r²SCAN+rVV10 left them after a search in PBEsol, and corrected for its size, with r²SCAN+rVV10's changes of energy in a larger supercell of 128 atoms at four k-points", "program": "Our DFT code, after the semilocal runs in VASP 6.6.1, with our own scripts for the search, the relaxations and the size correction", "known_error": "As it's run here, against 9 measured levels of interstitials (all in Si or Ge), this method was 0.23 eV off on average, or 20% of the gap (54% at worst), and mostly too high, where guessing mid-gap is 26% off. Any that it didn't find in the gap (2) count as at its edge. That missed our pass mark, since it lacked over a fifth of the levels. It gave no value for 1 more. The tests of the method as it's run here weren't blind: the calculation, and our rules for which values count, were refined after results on those cases had been seen, though nothing was fitted to them."}, "values": {"host_band_gap_eV": 1.96, "stable_charges": [3, 2, 1, 0], "transition_levels": [{"charges": "+3/+2", "above_valence_band_eV": 1.03, "below_conduction_band_eV": 0.93}, {"charges": "+2/+1", "above_valence_band_eV": 1.13, "below_conduction_band_eV": 0.84}, {"charges": "+1/0", "rests_on": "a hydrogen-like model with r²SCAN's band mass", "above_valence_band_eV": 1.95, "below_conduction_band_eV": 0.01, "kind": "shallow donor"}], "capture_of_a_carrier": {"check_of_the_relaxation_energy": {"method": "r²SCAN+rVV10 in VASP, on its own structures, corrected for each cell's size", "in_the_first_supercell_at_one_k_point_eV": 0.26, "in_128_atoms_with_four_k_points_eV": 0.46}, "doubt": "In r²SCAN+rVV10 a larger supercell with four k-points makes the relaxation energy 77% higher. Neither cell's value is known to be right. This capture's own is the first cell's, so it and the distance, Huang–Rhys factor, barrier and emission that go with it can't be trusted. The zero-phonon line doesn't depend on it.", "charge_before": 2, "captures": "hole", "zero_phonon_line_eV": 1.03, "relaxation_energy_eV": 0.3, "mean_phonon_energy_meV": null, "huang_rhys_factor": null, "classical_barrier_to_nonradiative_capture_eV": null, "emission_peak_if_radiative_eV": null, "emission_width_at_300_K_eV": null}}}}, "agreement": "The functionals r²SCAN+rVV10, HSE06 and DD-RSH-CAM agree that this defect can turn positive (a donor level), but not on its charges: in r²SCAN+rVV10 and DD-RSH-CAM it is stable at a charge of +3, +2, +1 and 0; in HSE06 at +3, +1 and 0. A level counts here however deep it is, and needn't dope the crystal. Further charges may be stable in HSE06. Of the levels that can be compared, (+3/+2) differs most: r²SCAN+rVV10 and DD-RSH-CAM put it 44% and 53% of the way up their gaps, and differ by 9% of the gap. These results aren't independent: the hybrids start from r²SCAN+rVV10's structures and spins, or from each other's, and try no other charge, and r²SCAN+rVV10 takes HSE06's band edges.", "formation_energy_from_the_elements_in_mid_gap": {"about": "The guest comes from its element at 0 K, and any atom that it replaces returns to its own, so no compound limits their chemical potentials. The Fermi level is in the middle of HSE06's gap, and each method has its own lowest charge there. The elements have r²SCAN's structures and magnetic orders in each method, but for weak moments and moves worth under 0.05 eV, and any change that r²SCAN found in a larger supercell is added in each. Unless it's noted otherwise, the r²SCAN and rev-vdW-DF2 values are VASP's, shifted by our DFT code's difference from it on single points in r²SCAN. The HSE06 value comes from the same code and supercells as its levels, with no dispersion forces. The rev-vdW-DF2 value comes from single points in VASP on r²SCAN's structures and spins, at each charge within 0.5 eV of the lowest in r²SCAN. HSE06's and rev-vdW-DF2's formation energies haven't been checked against measurements. The charge in mid-gap is +2 in r²SCAN+rVV10, +3 in HSE06, +1 in rev-vdW-DF2.", "r²SCAN+rVV10": {"program": "VASP, shifted towards our DFT code", "charge": 2, "energy_eV": 1.71}, "HSE06": {"program": "our DFT code", "charge": 3, "energy_eV": 1.73, "by_charge_with_fermi_level_at_valence_band_top_eV": {"+3": -0.63, "+1": 1.16}}, "rev-vdW-DF2": {"program": "VASP, shifted towards our DFT code", "charge": 1, "energy_eV": 1.43}, "agreement": {"on_the_sign": "they agree", "spread_eV": 0.3, "spread_as_percent_of_the_mean_size": 18}}, "explaining_quantities": {"about": "These are for the first supercell, and the charges that came out stable, except those whose energy is only an estimate. Each functional relaxes from the last one's structure, and stops once it's predicted to gain under 8 meV more (16 in r²SCAN, after its first step), so distances may be a few hundredths of an Å off its own minimum, or still the last one's. One k-point can split bonds that should be equal, by as much as 6% for a soft centre in a narrow gap, and so a splitting of that size doesn't show a real distortion. A guest's move off its site may be false too. Orbitals are Kohn–Sham ones at the supercell's one k-point, which misses the band edges, and count from that functional's own valence-band top with no correction for the cell's charge, so they aren't transition levels. The nearest atoms needn't all be bonded.", "host_band_edges_on_r²SCAN+rVV10's_structure_with_the_mean_potentials_aligned": {"r²SCAN+rVV10": {"valence_band_top_eV": 0.0, "conduction_band_bottom_eV": 1.17}, "HSE06": {"valence_band_top_eV": -0.25, "conduction_band_bottom_eV": 1.32}}, "host_static_permittivity_in_r²SCAN_principal_values": [10.4, 10.4, 10.4], "r²SCAN+rVV10": {"moments_and_shares": "within VASP's atomic spheres", "by_charge": {"+3": {"no_atom_moved_in_this_functional": true, "nearest_atoms_Å": {"Te": [2.67, 2.67, 2.7, 2.7]}, "largest_move_of_a_host_atom_Å": 0.4, "the_cell's_moment_μB": 0, "highest_filled_orbital": {"eV": -0.14, "percent_on_the_guest": 0}, "lowest_empty_orbital": {"eV": 1.24, "percent_on_the_guest": 23}}, "+2": {"nearest_atoms_Å": {"Te": [2.65, 2.69, 2.7, 2.7], "Cd": [3.0]}, "largest_move_of_a_host_atom_Å": 3.01, "the_cell's_moment_μB": 1, "moment_on_the_guest_μB": 0.01, "highest_filled_orbital": {"eV": 0.84, "percent_on_the_guest": 1}, "lowest_empty_orbital": {"eV": 1.23, "percent_on_the_guest": 1}}, "+1": {"nearest_atoms_Å": {"Cd": [2.62], "Te": [2.72, 2.73, 2.76, 2.83]}, "largest_move_of_a_host_atom_Å": 3.12, "the_cell's_moment_μB": 0, "highest_filled_orbital": {"eV": 0.76, "percent_on_the_guest": 4}, "lowest_empty_orbital": {"eV": 1.99, "percent_on_the_guest": 7}}}}, "HSE06": {"moments_and_shares": "Hirshfeld's and Voronoi's, in our DFT code", "by_charge": {"+3": {"nearest_atoms_Å": {"Te": [2.64, 2.64, 2.66, 2.67]}, "largest_move_of_a_host_atom_Å": 0.37, "the_cell's_moment_μB": 0, "highest_filled_orbital": {"eV": -0.18, "percent_on_the_guest": 0}, "lowest_empty_orbital": {"eV": 1.7, "percent_on_the_guest": 18}}, "+1": {"nearest_atoms_Å": {"Cd": [2.63], "Te": [2.72, 2.73, 2.76, 2.85]}, "largest_move_of_a_host_atom_Å": 3.13, "the_cell's_moment_μB": 0, "highest_filled_orbital": {"eV": 0.91, "percent_on_the_guest": 10}, "lowest_empty_orbital": {"eV": 2.42, "percent_on_the_guest": 10}}}}, "DD-RSH-CAM": {"moments_and_shares": "Hirshfeld's and Voronoi's, in our DFT code", "by_charge": {"+3": {"nearest_atoms_Å": {"Te": [2.63, 2.64, 2.66, 2.66]}, "largest_move_of_a_host_atom_Å": 0.35, "the_cell's_moment_μB": 0, "highest_filled_orbital": {"eV": -0.19, "percent_on_the_guest": 0}, "lowest_empty_orbital": {"eV": 1.98, "percent_on_the_guest": 18}}, "+2": {"nearest_atoms_Å": {"Te": [2.64, 2.67, 2.68, 2.68], "Cd": [3.01]}, "largest_move_of_a_host_atom_Å": 3.02, "the_cell's_moment_μB": 1, "moment_on_the_guest_μB": 0.04, "highest_filled_orbital": {"eV": 1.15, "percent_on_the_guest": 4}, "lowest_empty_orbital": {"eV": 2.07, "percent_on_the_guest": 4}}, "+1": {"nearest_atoms_Å": {"Cd": [2.63], "Te": [2.71, 2.72, 2.75, 2.83]}, "largest_move_of_a_host_atom_Å": 3.14, "the_cell's_moment_μB": 0, "highest_filled_orbital": {"eV": 1.04, "percent_on_the_guest": 11}, "lowest_empty_orbital": {"eV": 2.78, "percent_on_the_guest": 11}}}}}, "structure": {"host": {"relaxed_in": "r²SCAN+rVV10", "relaxed_by": "our DFT code", "cell": {"a": 6.517}, "sites": [["Cd", "4a", 0, 0, 0], ["Te", "4c", 0.25, 0.25, 0.25]], "starting_structure": "a measured one from the Crystallography Open Database"}, "defect_in_r²SCAN+rVV10": {"supercell_vectors_Å": [[9.775, 0.0, -9.775], [0.0, 9.775, -9.775], [9.775, 9.775, 0.0]], "the_16_nearest_atoms_from_the_guest_by_charge_Å": {"+3": [["Te", -1.57, 1.5, 1.56], ["Te", 1.55, 1.53, -1.55], ["Te", 1.55, -1.58, 1.53], ["Te", -1.54, -1.58, -1.56], ["Cd", -0.02, 3.44, 0.01], ["Cd", 0.0, -0.03, 3.46], ["Cd", 0.02, 0.0, -3.47], ["Cd", 3.47, 0.0, -0.02], ["Cd", -3.47, -0.02, 0.0], ["Cd", 0.01, -3.49, -0.01], ["Te", 1.66, 4.86, 1.67], ["Te", -1.67, 4.87, -1.67], ["Te", 1.67, 1.63, 4.9], ["Te", -4.91, 1.63, -1.68], ["Te", 4.92, 1.63, 1.66], ["Te", -1.66, 1.63, -4.92]], "+2": [["Te", 1.54, -1.52, -1.53], ["Te", 1.6, 1.53, 1.52], ["Te", -1.54, 1.56, -1.57], ["Te", -1.53, -1.6, 1.54], ["Cd", -1.78, 1.77, 1.64], ["Cd", 3.24, -3.19, 0.06], ["Cd", -0.03, -3.22, -3.23], ["Cd", 3.25, 0.07, -3.24], ["Cd", -3.25, -0.03, -3.27], ["Cd", -3.25, -3.28, -0.05], ["Cd", 0.05, -3.29, 3.26], ["Cd", 0.06, 3.27, -3.29], ["Cd", 3.3, -0.03, 3.26], ["Cd", 3.3, 3.27, -0.06], ["Cd", 0.09, 3.35, 3.34], ["Cd", -3.35, -0.07, 3.35]], "+1": [["Cd", -1.53, 1.47, 1.54], ["Te", 2.02, 1.32, 1.27], ["Te", -1.26, 1.33, -2.02], ["Te", -1.32, -2.02, 1.34], ["Te", 1.64, -1.63, -1.63], ["Cd", 0.48, 3.06, 3.02], ["Cd", -3.01, 3.07, -0.48], ["Cd", -3.08, -0.49, 3.1], ["Cd", -2.97, -0.3, -3.6], ["Cd", -2.98, -3.6, -0.31], ["Cd", 3.61, -0.3, 2.98], ["Cd", 0.33, -3.61, 3.0], ["Cd", 3.65, 3.02, -0.35], ["Cd", 0.36, 3.03, -3.64], ["Cd", 3.4, -0.2, -3.39], ["Cd", 0.26, -3.39, -3.41]]}}}, "notes": {"on all the methods": ["Charges from +3 to −1 were calculated, in a supercell of 54 atoms whose images lie 13.8 Å apart. There, at one mean-value k-point, away from Γ, VASP relaxed 125 defect structures with PBEsol, and then, with r²SCAN+rVV10, the best at each charge that the defect held. A relaxation stops, often at its first step in the second functional, once it is predicted to gain under 4 meV more in the first or 8 meV in the second (16 after its first step), and that gain is counted. One that runs out of steps may have up to 50 meV left. The size correction (after Kumagai and Oba) uses a static permittivity of 10.4. Of the structures in PBEsol, 96 began from random places, at charges of +3, +2, +1 and 0, and two of these came to no usable end. An earlier best structure at each such charge was also relaxed further in PBEsol, towards a tolerance of 0.2 meV. Where PBEsol left other forms near the best there, the lowest few were relaxed in r²SCAN+rVV10 too. Last, seven in PBEsol began from the best structure of a nearby charge. That stage, with its finds carried to nearby charges, lowered the first supercell's own state by 0.12 eV at +2 and 0.07 eV at +1. Since the first supercell's size can decide between close structures, one more of them, at a charge of +3, was relaxed in r²SCAN+rVV10 in a larger one too. No clearly lower state came of that.", "Only its likeliest places and some random ones were calculated, so a lower one may have been missed.", "A guest that takes a host atom's site, and leaves that atom between the others, can count as this defect too, but the search often misses such forms. The values aren't compared with those of the two as separate defects, which may cost less.", "Only the nearest neighbours are listed, so longer bonds may be left out.", "Every value leaves out spin–orbit coupling, which in r²SCAN+rVV10 narrows the host's gap by 0.26 eV (22%).", "The host was relaxed with its symmetry kept. On a coarser k-mesh that both codes took, VASP's gap with the supercell's PAW files differs from our DFT code's in HSE06 by −0.092 eV (−5.8%), and in DD-RSH-CAM by −0.060 eV (−3.1%). The conduction-band bottom is set by our DFT code's gap, so depths below it from VASP's cells would change by as much against VASP's own.", "DD-RSH-CAM's share of exact exchange comes from the electronic permittivity in r²SCAN, and wasn't made self-consistent. Fitted to the screening in the random-phase approximation on r²SCAN's bands, its inverse range is 1.14 Å⁻¹.", "The search can still miss a lower structure. In 91 settled defects of a random sample, twelve further random starting structures at each charge that they held lowered the least energy at some Fermi level by over 0.1 eV in 11, in r²SCAN's first supercell. The median of those falls was 0.4 eV (17% of the gap), and the largest 1.9 eV. Counting unstable charges too, 27 of 424 states fell by over 0.1 eV. This record's search had one more round than was tested there, and how often that still misses a structure wasn't measured.", "At a charge of +2 and +1, the search's last stage replaced its earlier state, for a gain of under 0.5 eV. That earlier state could still be the lower in a larger supercell or a hybrid.", "To scale any error here, 0.1 eV is 6.3% of this crystal's gap in HSE06. The tests and other runs of ours that the methods' notes cite mostly used earlier builds of the programs."], "on r²SCAN+rVV10": ["Aligned by the mean electrostatic potential, HSE06's valence-band top lies 0.25 eV below r²SCAN+rVV10's, and its conduction-band bottom 0.15 eV above r²SCAN+rVV10's, whose gap is 1.17 eV with the supercell's settings. Unless it is said below, a deep level stays put while those edges move, so its depth changes by that edge's shift.", "With r²SCAN+rVV10, VASP also relaxed the states that are stable or nearly so in a larger supercell, of 128 atoms whose images lie 18.4 Å apart, and corrected them likewise. That changed their energies by −0.09 eV at +3, +0.02 eV at +2 and 0.00 eV at +1. In that cell they and the perfect crystal were last relaxed with four k-points in place of one, which by itself changed their energies by up to 0.01 eV. The results include those changes, while the structures and the relaxation that follows a capture are the first cell's. Any other charge takes the change of the nearest one that was repeated. Counting from the valence-band top, the first cell alone gave (+3/+2) at 0.59 eV; (+2/+1) at 0.82 eV; (+1/0) shallow, about 0.013 eV from the conduction-band bottom by a hydrogen-like model. A still larger cell might move (+3/+2) by up to as much again, either way.", "The level (+1/0) is shallow: no deeper state of its electron was found by a search that began in PBEsol, and a hydrogen-like model with a calculated band mass of 0.11 free-electron masses binds it by roughly 0.013 eV.", "At a charge of +3, it has 4 Te at 2.67 to 2.70 Å. At a charge of +2, with one unpaired electron and 42% of the atoms' spin on one Cd, it has 4 Te at 2.65 to 2.70 Å and 1 Cd at 3.00 Å, and one Cd atom has moved 3.0 Å away from it. At a charge of +1, it has 1 Cd at 2.62 Å and 4 Te at 2.72 to 2.83 Å, and one Cd atom has moved 3.1 Å away from it.", "At a charge of +1 the defect can capture a hole from the valence-band top, which frees 0.80 eV. The atoms then move, by 8.0 amu^½ Å in mass-weighted distance, and give 0.30 eV to phonons, so the emission peaks at 0.50 eV. Of that relaxation, 0.06 eV is the correction for the cell's size, mostly for the ions' polarisation beyond it. The motion and its forces are only those within the cell. By the forces that set off that motion, the phonons' mean energy is 25 meV. That makes the band 0.21 eV wide at half its height in the cold, and 0.31 eV at 300 K. The two states' parabolas cross 0.20 eV up, which is the classical barrier to capture without light. Any error in HSE06's gap passes into these energies. Stiff modes rule the phonons' mean energy, and far softer ones the atoms' motion, so that Huang–Rhys factor can't be trusted. In our tests of an earlier version of this method in GaN, emission peaks were 0.15 to 0.9 eV too low, or 4 to 26% of its gap.", "With the Fermi level at the valence-band top, the formation energy is 5.43 eV at a charge of −1. By these runs that charge is never stable, and in a larger cell the defect may not keep it.", "With the Fermi level less than 0.19 eV above the valence-band top its energy is below zero, so it would form until it had pushed the Fermi level back.", "The charge +2 is stable by only 0.05 eV, which is within this method's error, so it may not be stable at all.", "The chemical potentials rest on energies at 0 K in r²SCAN+rVV10, by our DFT code, of the elements, the host and any competing phases, each relaxed within its symmetry and searched for lower magnetic states in small cells. Those phases were picked from lists of known and predicted crystals by earlier calculations and learned potentials' estimates, so one may have been missed. Unmeasured cells that seem to be only the host with a little of the guest weren't counted.", "At a charge of +2 and +1 it has in effect taken one Cd's site in the first supercell, so the atom without a site is the host's."], "on HSE06": ["Our DFT code then relaxed the perfect cell and five of the defect's structures in HSE06, on the same lattice but without dispersion forces. The perfect cell's atoms hardly moved. The valence-band top is the perfect cell's highest level, moved by HSE06's step from its k-point to the true top, and the gap of 1.6 eV is HSE06's by our DFT code.", "At each structure's end our DFT code searched for a lower electronic state, with the net spin free. The atoms were held in that search, so it can miss a state that is lower only once they have moved. For the states that count it found none more than 0.03 eV lower.", "With r²SCAN+rVV10, VASP also relaxed the states that are stable or nearly so in a larger supercell, of 128 atoms whose images lie 18.4 Å apart, and corrected them likewise. That changed their energies by −0.09 eV at +3, +0.02 eV at +2 and 0.00 eV at +1. In that cell they and the perfect crystal were last relaxed with four k-points in place of one, which by itself changed their energies by up to 0.01 eV. HSE06 wasn't run in that cell, and its energies at those charges are given the same changes. A still larger cell might move a level by up to as much again, either way. Any other charge takes the change of the nearest one that was repeated.", "As the Fermi level rises through the gap, the defect's charge goes from +3 to +1, then 0. (+3/+1) lies 0.89 eV above the valence-band top and 0.68 eV below the conduction-band bottom. It takes more than one electron at once, but there the charge +2 lies 0.01 eV higher, so near that a negative U isn't shown. (+1/0) is shallow: no deeper state of its electron was found, and a hydrogen-like model with a calculated band mass of 0.11 free-electron masses binds it by roughly 0.013 eV. No negative state was found to be stable in the gap.", "Counting from the valence-band top, the study from r²SCAN+rVV10's energies, in the same gap, has (+3/+2) at 0.70 eV; (+2/+1) at 0.80 eV; (+1/0) shallow, about 0.013 eV from the conduction-band bottom by a hydrogen-like model.", "At a charge of +3, it has 4 Te at 2.64 to 2.67 Å. At a charge of +1, it has 1 Cd at 2.63 Å and 4 Te at 2.72 to 2.85 Å, and one Cd atom has moved 3.1 Å away from it.", "The defect's own relaxation in HSE06 gained 0.01 eV at +3, 0.01 eV at +2, 0.01 eV at +1, 0.01 eV at 0 and 0.04 eV at −1.", "The following capture's numbers are only for information, and aren't settled, since one of its two states isn't counted as stable. At a charge of +1 the defect can capture a hole from the valence-band top, which frees 0.89 eV. The atoms then move, by 7.8 amu^½ Å in mass-weighted distance, and give 0.35 eV to phonons, so the emission peaks at 0.53 eV. Of that relaxation, 0.06 eV is the correction for the cell's size, mostly for the ions' polarisation beyond it. The motion and its forces are only those within the cell. By the forces that set off that motion, the phonons' mean energy is 25 meV, and so the Huang–Rhys factor is 14. That makes the band 0.22 eV wide at half its height in the cold, and 0.33 eV at 300 K. The two states' parabolas cross 0.20 eV up, which is the classical barrier to capture without light. Any error in HSE06's gap passes into these energies. This capture is at the level (+2/+1), 0.89 eV above the valence-band top and 0.69 eV below the conduction-band bottom. That isn't among the levels above, since the state at a charge of +2 misses being stable by 0.01 eV where it comes nearest. In that state, with one unpaired electron and 34% of the atoms' spin on one Cd, it has 4 Te at 2.65 to 2.69 Å and 1 Cd at 3.01 Å, and one Cd atom has moved 3.0 Å away from it.", "A shallow level's depth isn't the hybrid's own, since the model takes the mass and permittivity that the study in r²SCAN used.", "At a charge of +1 it has in effect taken one Cd's site in the first supercell, so the atom without a site is the host's."], "on DD-RSH-CAM": ["Our DFT code then relaxed the perfect cell and five of the defect's structures in DD-RSH-CAM, on the same lattice but without dispersion forces. The perfect cell's atoms hardly moved. The valence-band top is the perfect cell's highest level, moved by DD-RSH-CAM's step from its k-point to the true top, and the gap of 2.0 eV is DD-RSH-CAM's by our DFT code. DD-RSH-CAM's share of exact exchange falls from 100% at short range to 13% at long range, which is the inverse of the crystal's electronic permittivity, and is half way between at 0.4 Å.", "At each structure's end our DFT code searched for a lower electronic state, with the net spin free. The atoms were held in that search, so it can miss a state that is lower only once they have moved. For the states that count it found none more than 0.03 eV lower.", "With r²SCAN+rVV10, VASP also relaxed the states that are stable or nearly so in a larger supercell, of 128 atoms whose images lie 18.4 Å apart, and corrected them likewise. That changed their energies by −0.09 eV at +3, +0.02 eV at +2 and 0.00 eV at +1. In that cell they and the perfect crystal were last relaxed with four k-points in place of one, which by itself changed their energies by up to 0.01 eV. DD-RSH-CAM wasn't run in that cell, and its energies at those charges are given the same changes. A still larger cell might move a level by up to as much again, either way. Any other charge takes the change of the nearest one that was repeated.", "As the Fermi level rises through the gap, the defect's charge goes from +3 to +2, then +1, then 0. (+3/+2) lies 1.03 eV above the valence-band top and 0.93 eV below the conduction-band bottom. (+2/+1) lies 1.13 eV above the valence-band top and 0.84 eV below the conduction-band bottom. (+1/0) is shallow: no deeper state of its electron was found, and a hydrogen-like model with a calculated band mass of 0.11 free-electron masses binds it by roughly 0.013 eV. No negative state was found to be stable in the gap (though the crossing (+1/−1) lies only 0.48 eV inside the conduction band).", "Counting from the valence-band top, the study from r²SCAN+rVV10's energies, in HSE06's gap of 1.6 eV, has (+3/+2) at 0.70 eV; (+2/+1) at 0.80 eV; (+1/0) shallow, about 0.013 eV from the conduction-band bottom by a hydrogen-like model. That puts (+3/+2) 0.88 eV and (+2/+1) 0.78 eV below HSE06's conduction-band bottom.", "At a charge of +3, it has 4 Te at 2.63 to 2.66 Å. At a charge of +2, with one unpaired electron and 34% of the atoms' spin on one Cd, it has 4 Te at 2.64 to 2.68 Å and 1 Cd at 3.01 Å, and one Cd atom has moved 3.0 Å away from it. At a charge of +1, it has 1 Cd at 2.63 Å and 4 Te at 2.71 to 2.83 Å, and one Cd atom has moved 3.1 Å away from it.", "The defect's own relaxation in DD-RSH-CAM gained 0.02 eV at +3, 0.02 eV at +2, 0.01 eV at +1, 0.01 eV at 0 and 0.05 eV at −1.", "At a charge of +2 the defect can capture a hole from the valence-band top, which frees 1.03 eV. The atoms then rearrange, by 36.2 amu^½ Å in mass-weighted distance, and give 0.30 eV to phonons. Of that relaxation, 0.11 eV is the correction for the cell's size, mostly for the ions' polarisation beyond it. The motion and its forces are only those within the cell. An atom moves by 1.5 Å or more, even to the nearest copy of the final structure. Any error in DD-RSH-CAM's gap passes into these energies. One pair of parabolas doesn't describe so long a move, so the phonons' energy, the Huang–Rhys factor and the barrier can't be trusted. This hybrid's light, as it's calculated here, wasn't checked against measurement. In r²SCAN+rVV10 a larger supercell with four k-points makes the relaxation energy 77% higher. Neither cell's value is known to be right. This capture's own is the first cell's, so it and the distance, Huang–Rhys factor, barrier and emission that go with it can't be trusted. The zero-phonon line doesn't depend on it. The guest has a host atom's site at a charge of +2 but not at +3, so the zero-phonon line and any relaxation energy include that rearrangement, which a capture may not bring about.", "A shallow level's depth isn't the hybrid's own, since the model takes the mass and permittivity that the study in r²SCAN used. The charge +2 is stable by only 0.05 eV, which is within this method's error, so it may not be stable at all.", "At a charge of +2 and +1 it has in effect taken one Cd's site in the first supercell, so the atom without a site is the host's."]}, "run_times": ["HSE06 single point, with a search for lower states, in our DFT code, 2 runs (54 to 55 atoms): 762 to 1,109 s each on 8 vCPUs (Intel Xeon).", "HSE06 relaxation, with a search for lower states, in our DFT code, 7 runs (54 to 55 atoms): 184 to 993 s each on 8 vCPUs (AMD EPYC, Intel Xeon).", "HSE06 band edges of the host in our DFT code (2 atoms): 4 s on 16 vCPUs (AMD EPYC).", "DD-RSH-CAM single point, with a search for lower states, in our DFT code, 2 runs (54 to 55 atoms): 181 to 367 s each on 8 vCPUs (AMD EPYC).", "DD-RSH-CAM relaxation, with a search for lower states, in our DFT code, 7 runs (54 to 55 atoms): 197 to 3,043 s each on 8 vCPUs (AMD EPYC, Intel Xeon).", "DD-RSH-CAM band edges of the host in our DFT code (2 atoms): 7 s on 16 vCPUs (AMD EPYC).", "HSE06 single point of a reference in our DFT code (1 atoms): 11 s on 8 vCPUs (AMD EPYC).", "r²SCAN+rVV10 single point, with a search for lower states, in our DFT code, 4 runs (54 to 55 atoms): 46 to 98 s each on 8 vCPUs (AMD EPYC, Intel Xeon).", "r²SCAN+rVV10 single point of a reference in our DFT code (1 atoms): 4 s on 8 vCPUs (AMD EPYC).", "G₀W₀ of the host in our DFT code (2 atoms): 11 s on 16 vCPUs (AMD EPYC).", "G₀W₀ of a doped supercell in our DFT code, 2 runs (55 atoms): 112 to 174 s each on 16 vCPUs (AMD EPYC, Intel Xeon)."]}